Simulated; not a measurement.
{"formula": "Ba2GaSb2", "space_group": "Ibam", "property": "plasma frequency and Fermi velocity", "method": {"name": "r²SCAN+rVV10", "program": "The DFT code and BoltzTraP2 26.3.1", "known_error": "In our tests on 28 metals, its plasma frequencies missed the measured ones by 13% in the median and were mostly too high, most of all in the magnets Fe and FeSn, at 1.7 and 2.6 times the measured."}, "notes": ["BoltzTraP2 interpolated the bands from 1634 irreducible k-points. The sums over the Fermi surface are at 300 K, without spin–orbit coupling. The plasma frequency is Drude's, unscreened. All electrons are taken to have one mean free path λ, which isn't calculated. Correlations that make electrons heavier are left out."], "values": {"plasma_frequency_eV": 2.04, "rms_fermi_velocity_1e5_m_per_s": 3.86, "resistivity_times_mean_free_path_1e-16_ohm_m2": 52.8, "lowest_plasma_frequency_eV": 1.19, "highest_plasma_frequency_eV": 3.0, "resistivity_times_mean_free_path_along_best_axis_1e-16_ohm_m2": 29.3, "resistivity_times_mean_free_path_along_worst_axis_1e-16_ohm_m2": 104}, "structure": {"cell": {"a": 7.193, "b": 14.219, "c": 7.082}, "sites": [["Ba", "8j", 0.2029, 0.3628, 0], ["Ga", "4a", 0, 0, 0.25], ["Sb", "8j", 0.2104, 0.1146, 0]], "relaxed_in": "r²SCAN+rVV10", "starting_structure": "a calculated one from the Alexandria database"}, "ground_state": {"method": "r²SCAN+rVV10", "program": "dft", "energy_above_hull_meV_per_atom": 63, "magnetic_order": "none"}, "notes_on_the_results": {"notes": ["The plasma frequency is 3.00 eV along c, 1.42 along b and 1.19 along a, with a root mean square of 2.04. On their own k-mesh, these sums have 0.39 states per eV and atom at the Fermi level.", "The resistivity times λ is 29.3 × 10⁻¹⁶ Ω m² along c, 75.9 along b and 104 along a, with a harmonic mean of 52.8."]}, "run_times": {"this_property": ["r²SCAN+rVV10 single point with band energies, 9 runs (10 atoms, 128 k-points): from 10 s (bands at 40 k-points) to 67 s (bands at 1,634 k-points) on 16 vCPUs (AMD EPYC), summing to 4.5 min.", "BoltzTraP2, band interpolation and Boltzmann transport, 5 runs (10 atoms, 3 bands): from 2 s (258 irreducible k-points) to 11 s (1,634 irreducible k-points) on 4 vCPUs (AMD EPYC), summing to 22 s.", "Together these used 74 vCPU-minutes."]}}